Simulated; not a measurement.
{"formula": "PdTeSe", "space_group": "Pmn2_1", "property": "Bader charges", "method": {"name": "r²SCAN, with Bader's analysis of the density", "program": "our DFT code", "known_error": "In our tests on over 100 crystals, our DFT code's and VASP's mean charges of an element differed by 0.01 e in the median, and by about 0.3 e at most, in perchlorates, where our DFT code's match a calculation with all the electrons."}, "notes": ["A Bader charge is not an oxidation state: in a salt it's usually smaller, and in an alloy it also counts how the atoms share the space.", "Our own script averages the atoms' charges, and gives any maximum of the density on a bond between two like atoms of a non-metal or metalloid to those atoms.", "Electrons between the atoms, as in an electride, count as an atom's unless the density has a maximum there.", "The values leave out spin–orbit coupling."], "caution": "The crystal's structure or ground state is in some doubt; see the notes after the results.", "structure": {"cell": {"a": 4.019, "b": 5.236, "c": 6.659}, "sites": [["Pd", "2a", 0, 0.2411, 0], ["Te", "2a", 0, 0.4519, 0.379], ["Se", "2a", 0, 0.05, 0.6159]], "relaxed_in": "r²SCAN", "starting_structure": "a calculated one from the Alexandria database"}, "values": {"mean_charges_e": {"Pd": 0.02, "Te": 0.31, "Se": -0.33}, "mean_basin_volumes_Å3": {"Pd": 18.3, "Te": 27.1, "Se": 24.7}}, "ground_state": {"method": "r²SCAN", "program": "our DFT code", "energy_above_hull_meV_per_atom": 46, "magnetic_order": "none"}, "notes_on_the_results": {"notes": ["The remaining notes are on the crystal's structure and ground state.", "Another structure of this formula, one from the Materials Project in space group P3m1, lies 39 meV per atom below the crystal."]}, "run_times": {"this_property": ["Our DFT code, r²SCAN single point with Bader charges (6 atoms, 630 k-points): 51 s on 4 vCPUs (Intel Xeon)."]}}